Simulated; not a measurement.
{"formula": "Ni2Cu3Zn2", "space_group": "P-1", "property": "plasma frequency and Fermi velocity", "method": {"name": "r²SCAN", "program": "The DFT code and BoltzTraP2 26.3.1", "known_error": "In our tests on 28 metals, its plasma frequencies missed the measured ones by 13% in the median and were mostly too high, most of all in the magnets Fe and FeSn, at 1.7 and 2.6 times the measured."}, "notes": ["BoltzTraP2 interpolated the bands from 4096 irreducible k-points. The sums over the Fermi surface are at 300 K, without spin–orbit coupling. The plasma frequency is Drude's, unscreened. All electrons are taken to have one mean free path λ, which isn't calculated. Correlations that make electrons heavier are left out."], "values": {"plasma_frequency_eV": 6.37, "rms_fermi_velocity_1e5_m_per_s": 6.23, "resistivity_times_mean_free_path_1e-16_ohm_m2": 7.99, "lowest_plasma_frequency_eV": 6.19, "highest_plasma_frequency_eV": 6.59, "resistivity_times_mean_free_path_along_best_axis_1e-16_ohm_m2": 7.6, "resistivity_times_mean_free_path_along_worst_axis_1e-16_ohm_m2": 8.47}, "structure": {"cell": {"a": 4.381, "b": 4.39, "c": 4.419, "alpha": 99.17, "beta": 99.9, "gamma": 99.61}, "sites": [["Ni", "2i", 0.4262, 0.7169, 0.8591], ["Cu", "1a", 0, 0, 0], ["Cu", "2i", 0.286, 0.1422, 0.5778], ["Zn", "2i", 0.1546, 0.571, 0.2875]], "relaxed_in": "r²SCAN", "starting_structure": "a calculated one from the Alexandria database"}, "ground_state": {"method": "r²SCAN", "program": "dft", "energy_above_hull_meV_per_atom": 63, "magnetic_order": "none"}, "notes_on_the_results": {"notes": ["The plasma frequency is 6.59 eV at 18° from [10−1], 6.31 at 19° from [1−11] and 6.19 at 19° from the normal to the ac plane, with a root mean square of 6.37. On their own k-mesh, these sums have 0.46 states per eV and atom at the Fermi level.", "The resistivity times λ is 7.60 × 10⁻¹⁶ Ω m² at 8° from [1−10], 7.94 at 12° from [11−1] and 8.47 at 22° from the normal to the ab plane, with a harmonic mean of 7.99."]}, "run_times": {"this_property": ["r²SCAN single point with band energies, 9 runs (7 atoms, 640 k-points): from 14 s (bands at 320 k-points) to 19 s (bands at 1,024 k-points) on 16 vCPUs (AMD EPYC), summing to 2.5 min.", "BoltzTraP2, band interpolation and Boltzmann transport, 2 runs (7 atoms, 6 bands): 12 s (506 irreducible k-points) and 15 s (1,486 irreducible k-points) on 4 vCPUs (Intel Xeon).", "BoltzTraP2, band interpolation and Boltzmann transport (7 atoms, 6 bands, 4,096 irreducible k-points): 38 s on 32 vCPUs (AMD EPYC).", "Together these used 62 vCPU-minutes."]}}